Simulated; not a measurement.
{"formula": "BP", "space_group": "F-43m", "property": "point defect", "of": {"defect": "Al on B's site"}, "method": {"name": "DD-RSH-CAM supercell at one k-point, with the atoms relaxed from where r²SCAN left them after a search in PBEsol, and corrected for its size, with r²SCAN's changes of energy in a larger supercell of 128 atoms", "program": "VASP 6.6.1, with our DFT code for the band gap and the permittivities, and pydefect 0.10.1 for the correction", "known_error": "This sort of defect wasn't checked systematically, but donors' levels deeper than 0.1 eV were 0.4 eV from measured ones on average, and anion vacancies' 0.2 eV; those tests had no larger supercell and no relaxation in the hybrid."}, "notes": ["VASP then relaxed the perfect cell and one of the defect's structures in DD-RSH-CAM, on the same lattice. The perfect cell's atoms hardly moved. The valence-band top is the perfect cell's highest level, moved by r²SCAN's step from its k-point to the true top, and the gap of 2.0 eV is DD-RSH-CAM's by our DFT code. DD-RSH-CAM's share of exact exchange falls from 100% at short range to 11% at long range, which is the inverse of the crystal's electronic permittivity, and is half way between at 0.3 Å.", "An electron that might trap itself beside it wasn't sought. Only the nearest neighbours are listed, so longer bonds may be left out.", "The remaining notes are on the crystal's structure and ground state.", "The gap in r²SCAN is typically 20 to 30% too narrow, by our tests."], "values": {"host_band_gap_eV": 1.95, "stable_charges": [0], "transition_levels": []}, "structure": {"cell": {"a": 4.537}, "sites": [["B", "4a", 0, 0, 0], ["P", "4c", 0.25, 0.25, 0.25]], "relaxed_in": "r²SCAN", "starting_structure": "a measured one from the Crystallography Open Database"}, "ground_state": {"method": "r²SCAN", "program": "our DFT code", "energy_above_hull_meV_per_atom": 0, "magnetic_order": "none"}, "notes_on_the_results": {"notes": ["Charges from +2 to −2 were calculated, in a supercell of 54 atoms whose images lie 9.6 Å apart. There, at one mean-value k-point, away from Γ, VASP relaxed 13 defect structures with PBEsol, and then, with r²SCAN, the best at each charge that the defect held. A relaxation stops, often at its first step in the second functional, once it is predicted to gain under 4 meV more in the first or 8 meV in the second, and that gain is counted. One that runs out of steps may have up to 50 meV left. The size correction (after Kumagai and Oba) uses a static permittivity of 8.8.", "With r²SCAN, VASP also relaxed the states that are stable or nearly so in a larger supercell, of 128 atoms whose images lie 12.8 Å apart, and corrected them likewise. That changed their energies by −0.23 eV at 0. DD-RSH-CAM wasn't run in that cell, and its energies at those charges are given the same changes.", "The defect is neutral at every Fermi level, with no level found in the gap. No positive state was found to be stable in the gap. No negative state was found to be stable in the gap.", "Counting from the valence-band top, the study from r²SCAN's energies, in HSE06's gap of 2.0 eV, has no level in the gap.", "At a charge of 0, it has 4 P at 2.19 Å, where B had 4 P at 1.96 Å.", "The defect's own relaxation in DD-RSH-CAM gained 0.02 eV at 0."]}, "run_times": {"this_property": ["Our DFT code, r²SCAN DFPT permittivity and Born charges with their ground state (2 atoms, 7×7×7 k-mesh, 7×7×7 k-mesh for the density and further k-points of its own for the field's response): 9 s on 4 vCPUs (AMD EPYC).", "Our DFT code, RPA@r²SCAN dielectric matrix at one q-point with its ground state (2 atoms, 16 k-points, 210 empty bands, 150 eV screening cutoff): 2 s on 4 vCPUs (AMD EPYC).", "Our DFT code, DD-RSH-CAM single point (2 atoms, 9×9×9 k-mesh): 4 s on 16 vCPUs (AMD EPYC).", "Our DFT code, DD-RSH-CAM's screened stand-in single point with band energies (2 atoms, 9×9×9 k-mesh, bands at 3 k-points): 12 s on 16 vCPUs (AMD EPYC).", "Our DFT code, r²SCAN single point (2 atoms, 7×7×7 k-mesh): 2 s on 4 vCPUs (AMD EPYC).", "Our DFT code, HSE06 single point with band energies (2 atoms, 9×9×9 k-mesh, bands at 3 k-points): 10 s on 16 vCPUs (AMD EPYC).", "Our DFT code, r²SCAN single point with band energies (2 atoms, 9×9×9 k-mesh, bands at 4 k-points): 2 s on 4 vCPUs (AMD EPYC).", "Our DFT code, r²SCAN DFPT Γ-point phonons, permittivity and Born charges with their ground state (2 atoms, 7×7×7 k-mesh, 7×7×7 k-mesh for the density and further k-points of its own for the field's response): 4 s on 4 vCPUs (AMD EPYC).", "pydefect, finite-size charge corrections, 12 runs: 2 to 3 s each on 4 vCPUs (AMD EPYC), summing to 25 s.", "Its runs, timed or not, include those on the perfect crystal, and the semilocal search for the defect's structures."]}}